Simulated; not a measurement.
{"film": "amorphous In–Ga–Zn oxide (In:Ga:Zn = 3:2:1)", "defect": "an oxygen vacancy", "method": "Plane-wave PAW DFT in VASP 6.6.1, with the potentials In_d, Ga_d_GW, Zn, O and H, at 450 eV, in a periodic amorphous cell of about 72 metal atoms, made self-consistent at the one k-point (¼, ¼, ¼). Each run begins with a rough one in PBEsol, which in a charged cell gives a BRMIX warning, as it starts from neutral atoms. Every run is a single point at a structure that r²SCAN relaxed in our DFT code, in a cell that a learned potential had quenched. A defect's structure is a minimum from a search about one site. It needn't be the lowest there, nor its charge the stable one. The cell has one defect for about 100 O, and a uniform background cancels any charge. Its O are matched to the perfect film's by the least movement, which also names any vacant site, and a distance from the defect is from the nearest of that site and its H. The O K edge is the absorption of X-rays by one O's 1s electron, in the dipole approximation, as the mean of three polarisations. The cell is made self-consistent, without spin, with a whole 1s electron or half of one taken from that O and from the cell, in the meta-GGA r²SCAN or LAK. With that density held, the empty levels are found at four special k-points. A line's energy is its level, plus the cost in total energy of the whole hole in the same functional, plus one constant for each method, which puts crystalline ZnO's highest peak at 537.6 eV, the median of seven published spectra, which span 1.1 eV. Lines are Gaussians, 1 eV wide at half height, and there are no vibrations or excitations of a second electron. Everything is for 528 to 548 eV. The edge is where the cross-section first reaches 0.25 Mb, the mean energy is weighted by it, and a peak is a maximum that stands out by 3% of the highest. An initial-state shift is the depth of r²SCAN's 1s level with no hole, less the mean in the perfect cell. For that, the levels of the half of the atoms that lie furthest from the defect are aligned with the perfect cell's. The O is the hydroxyl's, or at a vacancy the one within 4 Å whose level the vacancy changes most, up or down. It's compared with the O at the same site of the perfect film. A film's spectrum would be the mean over all its O. In, Ga and Zn count as bonded to O within 2.65, 2.35 and 2.5 Å, and to H within 2.45, 2.2 and 2.25, and H to O within 1.3.", "film's_making": "The film is modelled by 8 cubic, periodic and stoichiometric cells of 174 atoms, with no surface and no hydrogen of their own. A learned potential cooled each from a melt, at 10 K/ps from 1,900 to 700 K, at no pressure. r²SCAN relaxed the cells to zero pressure, though a cube keeps a shear stress of about 1 GPa, and aged them: it put a vacancy (neutral, and +2) or a proton at each O, or a hydride beside each metal atom, relaxed, undid that and relaxed again, and kept any form that was over 0.04 eV lower with no O–O or metal–metal bond. A wider search can still find lower ones. A sputtered or ALD film isn't made so, and its structure may differ.", "known_errors": "At three sites in r²SCAN with a whole hole, a 3×3×3 mesh in place of the four k-points changed the cross-section by 1% on average, and moved the edge and peaks by at most 0.1 eV, though a faint peak can come or go. No larger cell was tried, and no second code has repeated a spectrum.", "lab_check": "Six measured peaks of crystalline β-Ga₂O₃, In₂O₃ and Mg(OH)₂ were compared with our nearest ones. On the scale that we had fixed beforehand, from the highest peaks of ZnO and MgO, r²SCAN's with a whole hole were 1.0 eV off on average, or 30% of the peaks' spacing, which misses our bar of 15%. That matched different peaks of MgO, so after seeing the spectra we set the scale here on ZnO alone. On it the miss is 0.5 eV (15%) with a whole hole in either functional, which is no fresh test. Half a hole does as well on the oxides, but gives no separate first peak in the hydroxide. The heights weren't checked, and we found no measured spectrum of a film like these or of a defect.", "series": "O K edges: oxygen vacancies in amorphous In–Ga–Zn oxide (In:Ga:Zn = 3:2:1)", "cell": {"name": "cell 8, site 85", "atoms_with_no_defect": "In36 Ga24 Zn12 O102", "side_Å": 13.08, "film's_density_g/cm³": 6.15}, "charge": "0", "metals_about_the_vacant_site_in_the_perfect_film": "In4", "atoms_within_4_Å_of_the_defect_or_described_below,_by_their_numbers_in_this_cell,_xyz_in_Å": "the vacant site: 0.00 0.00 0.00; In 34: 0.56 1.38 0.75; In 1: 1.46 -1.45 -0.26; In 3: -0.33 0.78 -1.97; In 20: -1.86 -1.15 0.59; O 101: -2.29 0.69 -0.68; O 124: -0.45 -2.43 -0.31; O 152: 1.81 0.25 -1.89; O 161: 1.35 -1.79 1.94; O 138: -0.60 -1.16 -2.77; O 94: 0.95 1.02 2.75; O 76: -1.08 2.72 1.25; O 97: -2.39 0.27 2.10; O 99: 3.20 -0.48 0.47; Ga 51: -2.65 1.73 0.87; O 156: 0.10 2.96 -1.51; O 146: 2.37 2.45 0.36; In 28: 3.62 1.12 -0.85; O 111: 1.89 -2.92 -1.77; In 29: 2.53 -0.31 3.04; O 134: -3.51 -1.83 -0.47", "about_this_form": ["In r²SCAN this form's highest filled level lies 0.3 to 0.7 eV under the conduction edge. "], "O": "atom 101", "is": "the most changed O within 4 Å", "neighbours_(and_how_many_O_each_metal_has)": "Ga at 1.90 Å (4 O), In at 2.28 Å (5 O), In at 2.34 Å (6 O), In at 2.35 Å (5 O)", "from_the_defect_Å": 2.48, "in_the_perfect_film": "Ga at 1.86 Å (4 O), In at 2.19 Å (6 O), In at 2.36 Å (6 O), In at 2.54 Å (6 O)", "moved_from_there_Å": 0.2, "initial-state_shift_in_r²SCAN_eV": 0.16, "of_which_the_change_from_the_perfect_film_eV": 0.6, "absorption_in_the_perfect_film": {"cross-section_in_Mb_at_every_0.5_eV_from_528_eV": {"r²SCAN, whole hole": "0.00 0.00 0.00 0.00 0.01 0.03 0.08 0.19 0.35 0.52 0.71 0.90 0.96 0.81 0.68 0.73 0.94 1.16 1.07 0.85 0.77 0.68 0.60 0.57 0.51 0.41 0.33 0.31 0.32 0.32 0.32 0.33 0.36 0.38 0.39 0.36 0.30 0.26 0.26 0.27 0.30", "r²SCAN, half a hole": "0.00 0.00 0.00 0.01 0.03 0.07 0.14 0.24 0.35 0.47 0.60 0.83 0.93 0.80 0.70 0.77 1.04 1.29 1.22 1.11 1.06 0.97 0.91 0.83 0.68 0.52 0.44 0.42 0.42 0.41 0.41 0.41 0.43 0.46 0.46 0.40 0.33 0.30 0.30 0.32 0.33", "LAK, whole hole": "0.00 0.00 0.00 0.00 0.01 0.03 0.09 0.19 0.33 0.49 0.67 0.87 0.96 0.83 0.73 0.77 0.94 1.09 0.97 0.79 0.72 0.63 0.57 0.56 0.52 0.42 0.33 0.31 0.31 0.32 0.33 0.34 0.36 0.37 0.38 0.35 0.30 0.26 0.25 0.27 0.30"}, "peaks_in_eV_(and_Mb)": {"r²SCAN, whole hole": "533.9 (0.97), 536.6 (1.17), 544.8 (0.39)", "r²SCAN, half a hole": "533.9 (0.93), 536.6 (1.30), 544.7 (0.46)", "LAK, whole hole": "533.9 (0.96), 536.5 (1.09), 544.8 (0.38)"}, "edge_eV": {"r²SCAN, whole hole": 531.69, "r²SCAN, half a hole": 531.55, "LAK, whole hole": 531.72}, "mean_energy_eV": {"r²SCAN, whole hole": 538.16, "r²SCAN, half a hole": 538.44, "LAK, whole hole": 538.17}}, "absorption_with_the_defect": {"cross-section_in_Mb_at_every_0.5_eV_from_528_eV": {"r²SCAN, whole hole": "0.00 0.00 0.00 0.00 0.01 0.04 0.15 0.33 0.49 0.61 0.69 0.76 0.87 0.79 0.65 0.63 0.74 0.98 1.14 1.01 0.84 0.69 0.59 0.56 0.52 0.44 0.37 0.34 0.33 0.31 0.29 0.31 0.32 0.33 0.34 0.33 0.29 0.26 0.25 0.25 0.26", "r²SCAN, half a hole": "0.00 0.00 0.00 0.01 0.04 0.12 0.27 0.44 0.56 0.62 0.62 0.76 0.89 0.81 0.69 0.67 0.84 1.09 1.23 1.24 1.14 0.97 0.87 0.80 0.69 0.57 0.49 0.45 0.42 0.38 0.38 0.38 0.38 0.39 0.40 0.37 0.32 0.29 0.28 0.28 0.30", "LAK, whole hole": "0.00 0.00 0.00 0.00 0.01 0.05 0.17 0.33 0.47 0.59 0.67 0.75 0.86 0.79 0.67 0.66 0.76 0.96 1.05 0.91 0.76 0.63 0.55 0.54 0.52 0.45 0.38 0.34 0.33 0.31 0.30 0.31 0.33 0.33 0.33 0.32 0.28 0.25 0.24 0.25 0.26"}, "peaks_in_eV_(and_Mb)": {"r²SCAN, whole hole": "534.1 (0.87), 537.0 (1.14), 545.0 (0.34)", "r²SCAN, half a hole": "534.0 (0.89), 537.3 (1.25)", "LAK, whole hole": "534.1 (0.87), 536.9 (1.05)"}, "edge_eV": {"r²SCAN, whole hole": 531.28, "r²SCAN, half a hole": 530.95, "LAK, whole hole": 531.25}, "mean_energy_eV": {"r²SCAN, whole hole": 538.03, "r²SCAN, half a hole": 538.16, "LAK, whole hole": 538.02}}, "change_from_the_perfect_film_eV": {"edge": {"r²SCAN, whole hole": -0.41, "r²SCAN, half a hole": -0.6, "LAK, whole hole": -0.47}, "mean energy": {"r²SCAN, whole hole": -0.13, "r²SCAN, half a hole": -0.27, "LAK, whole hole": -0.15}}, "run_times": ["r²SCAN ground state, with core levels and field gradients, in VASP, 2 runs (173 to 174 atoms): 626 to 703 s each on 16 vCPUs (Intel Xeon).", "r²SCAN single point with a core hole, and its absorption at that density, in VASP, 2 runs (173 to 174 atoms): 1,794 to 2,838 s each on 16 vCPUs (AMD EPYC).", "r²SCAN single point with half a core hole, and its absorption at that density, in VASP, 2 runs (173 to 174 atoms): 1,992 to 3,191 s each on 16 vCPUs (AMD EPYC).", "LAK single point with a core hole, and its absorption at that density, in VASP, 2 runs (173 to 174 atoms): 3,293 to 3,393 s each on 16 vCPUs (AMD EPYC).", "LAK ground state, with core levels and field gradients, in VASP, 2 runs (173 to 174 atoms): 541 to 873 s each on 16 vCPUs (AMD EPYC, Intel Xeon)."]}